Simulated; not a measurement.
{"formula": "RhPt2Zn", "space_group": "P4/mmm", "property": "Bader charges", "method": {"name": "r²SCAN, with Bader's analysis of the density", "program": "our DFT code", "known_error": "In our tests on over 100 crystals, our DFT code's and VASP's mean charges of an element differed by 0.01 e in the median, and by about 0.3 e at most, in perchlorates, where our DFT code's match a calculation with all the electrons."}, "notes": ["A Bader charge is not an oxidation state: in a salt it's usually smaller, and in an alloy it also counts how the atoms share the space.", "Our own script averages the atoms' charges, and gives any maximum of the density on a bond between two like atoms of a non-metal or metalloid to those atoms.", "Electrons between the atoms, as in an electride, count as an atom's unless the density has a maximum there.", "The values leave out spin–orbit coupling.", "The remaining notes are on the crystal's structure and ground state.", "The magnetic orders were compared without spin–orbit coupling, which is strong on Rh, and can change which is lowest.", "r²SCAN can give a metal moments that are too large, or that the real one lacks, and can choose the wrong order."], "structure": {"cell": {"a": 2.762, "c": 7.576}, "sites": [["Rh", "1a", 0, 0, 0], ["Pt", "2h", 0.5, 0.5, 0.2578], ["Zn", "1b", 0, 0, 0.5]], "relaxed_in": "r²SCAN", "starting_structure": "a calculated one from the Alexandria database"}, "values": {"mean_charges_e": {"Rh": 0.23, "Pt": -0.44, "Zn": 0.65}, "mean_basin_volumes_Å3": {"Rh": 13.8, "Pt": 16.9, "Zn": 10.1}}, "ground_state": {"method": "r²SCAN", "program": "our DFT code", "energy_above_hull_meV_per_atom": 40, "magnetic_order": "antiferromagnetic"}, "notes_on_the_results": {"notes": ["The remaining notes are on the crystal's structure and ground state.", "The crystal lies 40 meV per atom above another structure of this formula, one from Alexandria in space group Cmmm."]}, "run_times": {"this_property": ["Our DFT code, r²SCAN single point with Bader charges (8 atoms, 1,734 k-points, spin-polarised): 34 s on 16 vCPUs (Intel Xeon)."]}}